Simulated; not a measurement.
{"formula": "NiIr7", "space_group": "Fm-3m", "property": "Raman spectrum", "method": {"name": "harmonic modes at Γ, from force constants by displacements in r²SCAN", "program": "The DFT code, with our own scripts for the modes and their symmetries", "known_error": "In our tests on 8 metals, half of 23 measured Raman lines were met within 2.1%, but three were 13 to 15% off."}, "notes": ["Scattering by magnons is left out.", "The k-points can move a metal's low modes far: in our tests a denser mesh raised one by half in one metal, and made a large imaginary one real in another.", "The values leave out spin–orbit coupling.", "The remaining notes are on the crystal's structure and ground state.", "r²SCAN can give a metal moments that are too large, or that the real one lacks, and can choose the wrong order."], "values": {"lines_allowed_by_symmetry": 0, "strongest_line_cm-1": null, "strongest_line_percent_of_area": null, "strongest_line_efficiency_1e-9_per_cm_per_sr": 0, "total_efficiency_1e-9_per_cm_per_sr": 0, "lines": [], "optical_modes_by_where_symmetry_allows_them": {"infrared": "4T1u", "neither Raman nor infrared": "A2u + Eu + 2T2u"}}, "structure": {"cell": {"a": 7.636}, "sites": [["Ni", "4a", 0, 0, 0], ["Ir", "4b", 0.5, 0.5, 0.5], ["Ir", "24d", 0, 0.25, 0.25]], "relaxed_in": "r²SCAN", "starting_structure": "a calculated one from the Alexandria database"}, "ground_state": {"method": "r²SCAN", "program": "dft", "energy_above_hull_meV_per_atom": 19, "magnetic_order": "ferromagnetic"}, "notes_on_the_results": {"notes": ["There is no first-order Raman line. Weaker scattering by pairs of phonons isn't calculated.", "A separate calculation of its harmonic spectrum, by frozen waves, found no imaginary mode at its own wavevectors."]}, "run_times": {"this_property": ["r²SCAN finite-difference Γ-point phonons with their ground state (8 atoms, 9×9×9 k-mesh, spin-polarised): 4.0 min on 16 vCPUs (Intel Xeon)."]}}